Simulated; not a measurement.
{"formula": "NbNi2Pd", "space_group": "Pmmn", "property": "electric field gradients and quadrupole couplings", "method": {"name": "r²SCAN", "program": "our DFT code", "known_error": "In our tests on 74 crystals, 83 quadrupole couplings of various elements lay typically 10% from the measured ones, and within 25% four times in five, though small ones can be far off."}, "notes": ["The gradients are for atoms at rest. Vzz is the tensor's principal value of largest size. A coupling is the size of eQVzz/h, for the isotope's tabulated quadrupole moment Q (Stone, IAEA, INDC(NDS)-0833, 2021).", "The gradient at Pd is what is left of large parts that cancel. In our repeats of gradients over 0.3 × 10²¹ V/m² that passed our other checks, our DFT code's and VASP's sizes differed by over a quarter at 3 of 36 sites of Pd and 12 of 55 of Pt.", "The gradient at Ni is less sure than the known error says. In our repeats of gradients over 0.3 × 10²¹ V/m² that passed our other checks, our DFT code's and VASP's sizes differed by over a quarter at 17 of 48 sites of Ni and 12 of 44 of Ir, against 4% of all others."], "caution": "Some of these results are doubtful; see the notes after them.", "structure": {"origin_choice": 2, "cell": {"a": 4.353, "b": 5.307, "c": 4.56}, "sites": [["Nb", "2a", 0.25, 0.25, 0.1744], ["Ni", "4e", 0.25, 0.0013, 0.6653], ["Pd", "2b", 0.25, 0.75, 0.1817]], "relaxed_in": "r²SCAN", "starting_structure": "a calculated one from the Alexandria database"}, "values": {"sites": {"Nb": {"Vzz_1e21_V_per_m2": 4.01, "asymmetry": 0.21, "Vzz_axis": "along b (towards a neighbouring Pd)", "isotope": "93Nb", "quadrupole_coupling_size_MHz": 31.0, "highest_NQR_line_MHz": 5.15}, "Ni": {"Vzz_1e21_V_per_m2": 1.51, "asymmetry": 0.06, "isotope": "61Ni", "quadrupole_coupling_size_MHz": 5.93, "highest_NQR_line_MHz": 2.97}, "Pd": {"Vzz_1e21_V_per_m2": 11.0, "asymmetry": 0.2, "isotope": "105Pd", "quadrupole_coupling_size_MHz": 175, "highest_NQR_line_MHz": 52.2}}}, "ground_state": {"method": "r²SCAN", "program": "our DFT code", "energy_above_hull_meV_per_atom": 58, "magnetic_order": "none"}, "notes_on_the_results": {"notes": ["By Löwdin's projections, Nb's d orbitals hold 4.35 electrons, and dxy + dx²−y² − (dxz + dyz)/2 − dz² is +0.13, with z along the axis of Vzz. These counts move charge from anions to cations, so they compare only between sites with like neighbours, and to about 0.03 electron. A positive imbalance makes Vzz more positive, but uneven p orbitals, which aren't counted, often outweigh it.", "At Ni and Pd, a coarser mesh of k-points may change the gradient by up to a quarter, or by 0.04 × 10²¹ V/m² where it is small."]}, "run_times": {"this_property": ["Our DFT code, r²SCAN single point with electric field gradients, 2 runs (8 atoms): 19 s (1,760 k-points) and 30 s (3,696 k-points) on 16 vCPUs (AMD EPYC).", "Our DFT code, r²SCAN single point (8 atoms, 864 k-points): 36 s on 4 vCPUs (AMD EPYC).", "Together these used 15 vCPU-minutes."]}}